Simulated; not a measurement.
{"property": "core-level binding energies and their shifts (XPS)", "surface": "bare W(110)", "species": "HfBr4 (hafnium tetrabromide), after a reaction on the surface. It is split into Br2Hf (bonded to the surface's W) and 2 × Br (bonded to the surface's W). Within the adsorbate 2 Br–Hf bonds opened.", "structure_from": "r²SCAN+rVV10 in our DFT code relaxed it, after a search with a learned potential. That search was for the whole adsorbate and met this product on the way, so other products may lie lower, and the barrier to it wasn't calculated. In that functional it lies at -3.89 eV from the clean slab and the free adsorbate.", "series": ["Core levels of the products of the adsorption of compounds of Hf on bare W(110), changing the ligands", "Core levels of the products of the adsorption of the compounds MBr4 on bare W(110), changing the central atom M", "Core levels of the products of the adsorption of HfBr4 on the close-packed faces of bare metals, changing the metal", "Core levels of the products of the adsorption of HfBr4 on the metals, nitrides and oxides that meet in selective deposition, changing the surface"], "slab": "The slab was cut from the bulk crystal, with 4 atomic layers. The lowest 2 are held at the bulk's places. Here its cell has 64 W, Hf and 4 Br in all, on 1.13 nm², which makes 0.88 of the added species per nm².", "definition": "A binding energy is the energy that takes one electron out of that atom's core shell, with the other electrons relaxed and the nuclei held, as in the main line of an X-ray photoelectron spectrum (XPS). It counts from the Fermi level. For a shift from a gas, the clean face's work function is added. A shift is this line less the other, so that a positive one is a higher binding energy. Its initial-state part is the change in the depth of the shell's Kohn–Sham level without a hole, and its final-state part is the rest, which is negative where the hole is better screened. Satellites, multiplets and vibrations are left out.", "method": "Plane-wave PAW DFT in VASP 6.6.1, in r²SCAN, RPBE and PBEsol, all on that one structure, with a cutoff of 450 eV, real-space projectors, Gaussian smearing of 0.15 eV, a Γ-centred 3×3 mesh, and the Coulomb kernel cut off across the vacuum. The PAW files are W_sv_GW, Hf_sv_GW and Br_GW. Each energy is the difference of two self-consistent total energies, with and without the hole (ΔSCF). The hole is spherical and has no spin, and the rest of the core is frozen. The runs have no spin. The electron goes to the Fermi level. Our own classical correction, for a charge and its mirror image with the calculated dipole, takes out the repulsion of the hole's periodic images. Charges are Bader's, from critic2, and count the hole's own. They're only a rough guide to a shift, since a hole makes its atom's basin swell, and the border between two atoms of one element moves easily. So a species' gain of Bader electrons overstates what the hole draws from the slab, most of all where its atom is bonded to the surface. A bond here is a distance within about 0.4 Å of the sum of two covalent radii.", "scale": "The calculation gives only differences, so each functional is made to match one measured line of each element, which no shift depends on: Hf 4f7/2 at 14.2 eV from the Fermi level in hafnium (as given by the X-Ray Data Booklet); Br 3d5/2 at 77.36 eV in HBr gas (as given by Beach, 1985); W 4f7/2 at 31.4 eV from the Fermi level in tungsten (as given by the X-Ray Data Booklet).", "known_errors": "Our lab check was on faces of metals, clean and with atoms or small molecules. r²SCAN missed 19 measured shifts of the substrate's own top atoms by 0.07 eV on average, or 20% of their mean size (RPBE by 0.06 eV and PBEsol by 0.06 eV), and by 0.1 at most, and had the right sign in 15 of the 15 of 0.2 eV or more. It missed 34 binding energies by 0.20 eV on average, or 0.05% (RPBE by 0.26 eV and PBEsol by 0.27 eV), and by 0.7 at most. In a change of those from one species or surface to another it missed by 0.29 eV, or 23% of the changes' mean size. That met our own marks. It had no case like this one, with such a species on this sort of substrate, so these values' errors may be larger. A transition metal's own line in a compound is less sure: r²SCAN missed 6 measured shifts of Ti, Cr, Fe and Co between gases by 0.45 eV on average, or 18% (HSE06 by 0.30 eV). The scale of Hf is set in a metallic crystal, and carries over to other materials less well. On such scales r²SCAN's binding energies of gases were off from measurements by -0.1 to +0.1 eV for Sn, -1.2 to -0.3 eV for Ti, -1.1 to -0.3 eV for Cr, +0.3 to +0.4 eV for Fe and +0.2 to +0.9 eV for Co (at most 0.3%), and no other element was tested. A distance between such a line and another element's has that error too, and shifts between like compounds should be surer. On the molecules by which we chose the PAW files, r²SCAN's shifts differed on average from those of all-electron PySCF, whose whole core relaxes, by 0.04 eV for Hf (2%; 3 molecules; 0.25 eV in the final-state part alone), 0.08 eV for Br (3%; 4 molecules; 0.01 eV in the final-state part alone) and 0.07 eV for W (1%; 4 molecules; 0.03 eV in the final-state part alone). In tests on Al, Cu or Ru, a line moved by 0.02 eV on average and 0.07 at most with the holes twice as far apart, at the same coverage (6 holes, in PBEsol); by 0.01 eV on average and 0.02 at most with a finer k-mesh (6 holes, in PBEsol); by 0.04 eV on average and 0.14 at most with a cutoff of 600 eV and exact projectors (6 holes, in r²SCAN). At the top of a tall species the holes' distance moved one by 0.11 eV. No thicker slab of a metal was tested. No shift of a surface species from a free molecule was checked against measurements, and such a one also has the error of the face's vacuum level. The lines are for this coverage, and include the field of the species in the other cells. In three PBEsol tests outside metals, a quarter of the coverage moved a line by 0.14 to 0.37 eV, or 14 to 27% of the species' change to the vacuum level. A line also depends on its structure: bonds 0.02 Å shorter moved one molecule's Hf 4f by 0.22 eV.", "substrate": {"about": "Its own lines are of a hole in a supercell of 64 atoms of the bulk crystal, at the slab's calculated lattice. The scales' crystals have lattices of their own, so even a pure metal's line can differ a little from the one that sets its scale.", "binding_energy_eV": {"W 4f7/2": {"r²SCAN": 31.39, "RPBE": 31.39, "PBEsol": 31.39}}, "clean_face's_work_function_eV": {"r²SCAN": 4.92, "RPBE": 4.68, "PBEsol": 4.92}, "work_function_with_the_species_in_r²SCAN_eV": 4.15}, "lines": [{"line": "Hf 4f7/2", "atom": "Hf1", "which_is": "Hf in Br4Hf, bonded to 4 Br, and to 4 W of the surface", "atoms_like_it_with_itself": 1, "bond_lengths_ang": {"Br": [2.59, 2.6, 3.22, 3.23], "surface W": [2.75, 2.75, 3.04, 3.1]}, "height_over_the_clean_face's_outermost_heavy_atom_ang": 2.2, "binding_energy_eV": {"r²SCAN": 15.07, "RPBE": 15.01, "PBEsol": 14.99}, "shifts": [{"from": "free HfBr4's Hf bonded to 4 Br", "eV": {"r²SCAN": -3.89, "RPBE": -3.78, "PBEsol": -3.59}, "initial-state_part_in_r²SCAN_eV": -0.93, "final-state_part_in_r²SCAN_eV": -2.96}], "in_r²SCAN": {"bader_charge_without_and_with_the_hole_e": [1.45, 0.94], "species'_gain_of_bader_electrons_with_the_hole": 1.39, "correction_for_the_hole's_images_already_included_eV": 0.0}}, {"line": "Br 3d5/2", "atom": "Br2", "which_is": "Br in Br4Hf, bonded to Hf, and to 3 W of the surface", "atoms_like_it_with_itself": 2, "bond_lengths_ang": {"Hf": [3.23], "surface W": [2.68, 2.75, 2.78]}, "height_over_the_clean_face's_outermost_heavy_atom_ang": 2.2, "binding_energy_eV": {"r²SCAN": 69.98, "RPBE": 70.02, "PBEsol": 70.0}, "shifts": [{"from": "free HfBr4's Br bonded to Hf", "eV": {"r²SCAN": -1.29, "RPBE": -1.39, "PBEsol": -1.26}, "initial-state_part_in_r²SCAN_eV": 1.52, "final-state_part_in_r²SCAN_eV": -2.81}], "in_r²SCAN": {"bader_charge_without_and_with_the_hole_e": [-0.57, -0.1], "species'_gain_of_bader_electrons_with_the_hole": 0.63, "correction_for_the_hole's_images_already_included_eV": 0.0}}, {"line": "Br 3d5/2", "atom": "Br3", "which_is": "Br in Br4Hf, bonded to Hf, and to W of the surface", "atoms_like_it_with_itself": 2, "bond_lengths_ang": {"Hf": [2.6], "surface W": [2.77]}, "height_over_the_clean_face's_outermost_heavy_atom_ang": 2.8, "binding_energy_eV": {"r²SCAN": 69.45, "RPBE": 69.51, "PBEsol": 69.49}, "shifts": [{"from": "free HfBr4's Br bonded to Hf", "eV": {"r²SCAN": -1.82, "RPBE": -1.9, "PBEsol": -1.78}, "initial-state_part_in_r²SCAN_eV": 0.57, "final-state_part_in_r²SCAN_eV": -2.39}], "in_r²SCAN": {"bader_charge_without_and_with_the_hole_e": [-0.61, -0.04], "species'_gain_of_bader_electrons_with_the_hole": 0.69, "correction_for_the_hole's_images_already_included_eV": -0.01}}, {"line": "W 4f7/2", "atom": "W4", "which_is": "surface W bonded to 10 W, and to Br and Hf of the species", "atoms_like_it_with_itself": 4, "bond_lengths_ang": {"W": "2.69 to 3.23", "species Br": [2.74], "species Hf": [2.75]}, "height_over_the_clean_face's_outermost_heavy_atom_ang": 0.0, "binding_energy_eV": {"r²SCAN": 31.07, "RPBE": 31.09, "PBEsol": 31.1}, "shifts": [{"from": "the substrate's own line", "eV": {"r²SCAN": -0.32, "RPBE": -0.3, "PBEsol": -0.29}, "initial-state_part_in_r²SCAN_eV": -0.23, "final-state_part_in_r²SCAN_eV": -0.09}], "in_r²SCAN": {"bader_charge_without_and_with_the_hole_e": [-0.07, -0.67], "range_of_the_like_atoms'_initial-state_shifts_from_this_one_eV": [0.0, 0.34], "correction_for_the_hole's_images_already_included_eV": 0.0}}, {"line": "W 4f7/2", "atom": "W5", "which_is": "surface W bonded to 10 W, and to Br of the species", "atoms_like_it_with_itself": 4, "bond_lengths_ang": {"W": "2.69 to 3.18", "species Br": [2.68]}, "height_over_the_clean_face's_outermost_heavy_atom_ang": 0.0, "binding_energy_eV": {"r²SCAN": 31.19, "RPBE": 31.2, "PBEsol": 31.22}, "shifts": [{"from": "the substrate's own line", "eV": {"r²SCAN": -0.2, "RPBE": -0.19, "PBEsol": -0.17}, "initial-state_part_in_r²SCAN_eV": -0.04, "final-state_part_in_r²SCAN_eV": -0.16}], "in_r²SCAN": {"bader_charge_without_and_with_the_hole_e": [0.09, -0.48], "correction_for_the_hole's_images_already_included_eV": 0.0}}], "agreement_of_the_functionals": {"shifts_whose_sign_they_agree_on": 5, "shifts_whose_sign_they_disagree_on": 0, "their_mean_span": "0.12 eV, or 8% of the shifts' mean size"}, "clean_face's_top_atoms'_binding_energies_in_r²SCAN_eV": ["W bonded to 10 W, 0.0 Å deep: 31.16", "W bonded to 14 W, 2.2 Å deep: 31.40"], "structure": {"about": "In Å, with z along the outward normal. The atoms with lines are numbered, and the rest of the species and the slab's nearest atoms follow.", "cell_ang": [[10.951, 0.0, 0.0], [-3.65, 10.325, 0.0], [0.0, 0.0, 20.0]], "atoms": ["Hf1 0.00 0.00 0.00", "Br2 -1.27 -2.97 -0.06", "Br3 2.07 -1.46 0.60", "W4 0.92 1.33 -2.22", "W5 3.70 1.27 -2.20", "Br -2.04 1.44 0.69", "Br 2.37 2.18 -0.06", "W 0.04 -3.92 -2.20", "W 1.84 2.60 -4.40", "W 4.56 2.58 -4.38", "W 6.39 1.30 -2.23", "W 2.74 0.01 -4.38", "W 4.56 -1.30 -2.23", "W -0.01 0.00 -4.40", "W -1.81 1.28 -2.09", "W -0.95 -1.31 -2.22", "W -0.05 3.91 -2.24", "W 1.82 -1.29 -2.15", "W 2.72 3.88 -2.22", "W -2.76 -3.86 -2.22", "W -0.91 2.58 -4.38", "W 5.47 0.00 -4.39", "W 5.49 3.86 -2.24"]}, "run_times": ["the ground state of a slab in VASP, in PBEsol and then RPBE and then r²SCAN (69 atoms): 5,380 s on 16 vCPUs (AMD EPYC).", "a core hole of a slab in VASP, in PBEsol and then RPBE and then r²SCAN, 5 runs (69 atoms): 3,906 to 9,111 s each on 16 vCPUs (AMD EPYC, Intel Xeon)."]}